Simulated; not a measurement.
{"formula": "TaNiTe5", "space_group": "Cmcm", "property": "electric field gradients and quadrupole couplings", "method": {"name": "r²SCAN+rVV10", "program": "dft", "known_error": "In our tests on 74 crystals, 83 quadrupole couplings of various elements lay typically 10% from the measured ones, and within 25% four times in five, though small ones can be far off."}, "notes": ["Spin–orbit coupling is left out, which can move the gradients at and beside Ta and Te. In our tests it moved some heavy elements' by next to nothing, and Bi's in Bi₂Se₃ by over half."], "caution": "Some of these results are doubtful; see the notes after them.", "values": {"sites": null}, "structure": {"cell": {"a": 3.682, "b": 13.438, "c": 15.102}, "sites": [["Ni", "4a", 0, 0, 0], ["Ta", "4c", 0, 0.4884, 0.25], ["Te", "4c", 0, 0.8298, 0.25], ["Te", "8f", 0, 0.0993, 0.1446], ["Te", "8f", 0, 0.3957, 0.0741]], "relaxed_in": "r²SCAN+rVV10", "starting_structure": "a calculated one from the Materials Project"}, "ground_state": {"method": "r²SCAN+rVV10", "program": "dft", "energy_above_hull_meV_per_atom": 0, "magnetic_order": "none"}, "notes_on_the_results": {"notes": ["The gradients are for atoms at rest. Vzz is the tensor's principal value of largest size, in 10²¹ V/m², and η its asymmetry. C_Q is the size of eQVzz/h, for ⁶¹Ni, which has spin 3/2 and Q = +162 mb (Stone, IAEA, INDC(NDS)-0833, 2021). A site's number counts its element's sites in the structure's order. None is given as a value, since a gradient at Ni didn't settle.", "The gradient at Ni didn't settle, since its Vzz of about +0.92 changes by 0.24 on a coarser mesh of k-points.", "Vzz at other sites: Ta −6.01 (with η = 0.89, so of unsure sign), Te1 −19.6, Te2 +18.8, Te3 −23.0.", "At another element's site that isn't called unsure, a coarser mesh of k-points may change the gradient by up to a quarter, or by 0.04 × 10²¹ V/m² where it is small."]}, "run_times": {"this_property": ["r²SCAN+rVV10 single point with electric field gradients, 2 runs (14 atoms): 20 s (324 k-points) and 37 s (576 k-points) on 16 vCPUs (AMD EPYC)."]}}